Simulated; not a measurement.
{"formula": "Mg2Rh5ZnAs2", "space_group": "P4/mbm", "property": "plasma frequency and Fermi velocity", "method": {"name": "r²SCAN", "program": "The DFT code and BoltzTraP2 26.3.1", "known_error": "In our tests on 28 metals, its plasma frequencies missed the measured ones by 13% in the median and were mostly too high, most of all in the magnets Fe and FeSn, at 1.7 and 2.6 times the measured."}, "notes": ["BoltzTraP2 interpolated the bands from 3146 irreducible k-points. The sums over the Fermi surface are at 300 K, without spin–orbit coupling. The plasma frequency is Drude's, unscreened. All electrons are taken to have one mean free path λ, which isn't calculated. Correlations that make electrons heavier are left out."], "values": {"plasma_frequency_eV": 3.51, "rms_fermi_velocity_1e5_m_per_s": 4.96, "resistivity_times_mean_free_path_1e-16_ohm_m2": 21.1, "lowest_plasma_frequency_eV": 2.33, "highest_plasma_frequency_eV": 5.11, "resistivity_times_mean_free_path_along_best_axis_1e-16_ohm_m2": 10.4, "resistivity_times_mean_free_path_along_worst_axis_1e-16_ohm_m2": 43.6}, "structure": {"cell": {"a": 9.398, "c": 3.442}, "sites": [["Mg", "4g", 0.1696, 0.6696, 0], ["Rh", "2c", 0, 0.5, 0.5], ["Rh", "8j", 0.072, 0.2019, 0.5], ["Zn", "2a", 0, 0, 0], ["As", "4g", 0.368, 0.868, 0]], "relaxed_in": "r²SCAN", "starting_structure": "a calculated one from the Alexandria database"}, "ground_state": {"method": "r²SCAN", "program": "dft", "energy_above_hull_meV_per_atom": 79, "magnetic_order": "none"}, "notes_on_the_results": {"notes": ["The plasma frequency is 2.33 eV in the ab plane and 5.11 along c, with a root mean square of 3.51. On their own k-mesh, these sums have 0.29 states per eV and atom at the Fermi level.", "The resistivity times λ is 43.6 × 10⁻¹⁶ Ω m² in the ab plane and 10.4 along c, with a harmonic mean of 21.1."]}, "run_times": {"this_property": ["r²SCAN single point with band energies, 15 runs (20 atoms, 144 k-points): from 26 s (bands at 40 k-points) to 2.0 min (bands at 786 k-points) on 16 vCPUs, summing to 18 min.", "BoltzTraP2, band interpolation and Boltzmann transport, 6 runs (20 atoms): from 4 s (10 bands, 40 irreducible k-points) to 98 s (10 bands, 3,146 irreducible k-points) on 4 vCPUs, summing to 2.2 min.", "Together these used 4.8 vCPU-hours."]}}